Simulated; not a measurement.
{"material": "amorphous B₂O₃ on InAlAs₂", "family": "amorphous insulators on silicon, germanium and other cubic channels", "design": {"channel": "InAlAs2", "host": "B", "guest": null, "share": 0.2, "nitrogen": 0}, "what": "one periodic stack of amorphous B₂O₃ and InAlAs₂(001), with two interfaces", "formula": "Al24In24As40B72O120", "method": "A stack is periodic, with two abrupt interfaces on InAlAs₂(001), and has no native oxide, interlayer, hydrogen or fixed charge. Both of the channel's faces end in Al and In. The insulator has just enough extra anions to take the electrons of the faces' cut bonds. The channel is an unstrained, ordered cell of eight atoms, and not a random alloy. The insulator was melted and quenched between the faces by the learned potential PET-MAD, with every mass set to 25 u, under restraints that keep the channel whole, its back bonds free of anions, the anions apart and the film unpolarised. Then r²SCAN relaxed it for up to about eight steps at one k-point, with the channel's inner planes held, and lined up the two sides by the potentials at their atoms. The insulator's edges are medians over 6 cells of the glass alone, which PET-MAD quenched and r²SCAN relaxed. They are from PBE0 with 1/ε∞ of exact exchange, in one snapshot of PET-MAD's zero-point and 300 K vibrations. The channel's edges are HSE06's at r²SCAN's lattice, with the valence edge raised as spin–orbit coupling raises r²SCAN's. The code is our DFT code, but for the channel's lattice and spin–orbit shift and the glass's ε∞, which are VASP's.", "check_against_measurements": {"summary": "This method failed its check, against internal photoemission from one group on 12 channels and photoemission from seven groups on silicon. Between channels, a change in the insulator's conduction edge over the channel's valence edge was 0.68 eV off (root mean square), where 0.5 was allowed and predicting no change gives 0.70. A change of insulator was 0.69 eV off for electrons, against 0.64, and 0.87 for holes, against 0.92. Without silica, both were about twice as far off as predicting no change. Against internal photoemission, the conduction edges of insulators other than silica lay 0.5 eV too low on silicon, on average, and 0.5 eV too high on germanium. Barriers for holes were 0.7 eV too high on average, and Al₂O₃'s and HfO₂'s on silicon 0.9 to 2.3 eV too high. Nine of the alloy channels weren't compared, SiGe among them. The channel's gap, which the barrier for electrons subtracts, is unchecked, as are the density, the permittivity and the bonds.", "properties": {}}, "caveats": ["The potential feels no long-range field, and it sets where the ions near the interface end up, and so the interface's dipole. Melting eight pairs again in r²SCAN moved their mean barriers by up to 0.7 eV, and the standard errors leave that out.", "A stack has a gap if r²SCAN gives it over 0.3 eV at its one k-point. The others are averaged in, and the mean is unsound if they are the majority.", "By our own rule, a cell is partly crystallised if its cations' strongest Bragg peak is over half a perfect crystal's. Glassy ones have 0.15 to 0.4 of it, and some lie between.", "The hybrid's gaps of these glasses can miss those of real films by about 2 eV either way. Silica's is 9.9 eV against a measured 8.9 (Afanas'ev and Stesmans, 2000)."], "this_stack": {"electron_barrier_ev": 4.265, "hole_barrier_ev": 4.757, "r2scan_gap_at_one_k_point_ev": 1.922}, "mean_of_all_stacks": {"electron_barrier_ev": 4.237, "hole_barrier_ev": 4.786, "percent_with_a_gap": 100.0}, "partly_crystallised": false, "strongest_bragg_peak_of_the_cations": 0.119, "mean_atom_of_the_channel_faces": {"bonds_to_insulator_anions": 2.188, "bonds_to_insulator_cations": 0.125, "bonds_along_the_face": 0.0, "share_with_under_four_bonds": 0.125}, "largest_force_left_ev_angstrom": 0.2, "quench_ps": 13.8, "structure_from_learned_potential": {"lattice_angstrom": [[11.771, 0.0, 0.0], [0.0, 11.771, 0.0], [0.0, 0.0, 37.181]], "sites_fractional": [["Al", 0.0257, 0.9992, 0.3987], ["In", 0.2217, 0.242, 0.3824], ["Al", 0.9379, 0.5163, 0.4143], ["In", 0.2468, 0.7293, 0.3816], ["Al", 0.5389, 0.0157, 0.4], ["In", 0.7618, 0.2588, 0.3924], ["Al", 0.5557, 0.4519, 0.4187], ["In", 0.7691, 0.7682, 0.3892], ["As", 0.0968, 0.3912, 0.3546], ["As", 0.3922, 0.1207, 0.3592], ["As", 0.1084, 0.8698, 0.3535], ["As", 0.4092, 0.6115, 0.3588], ["As", 0.6098, 0.3763, 0.3567], ["As", 0.9026, 0.1254, 0.357], ["As", 0.6175, 0.8857, 0.3535], ["As", 0.8877, 0.6171, 0.3561], ["Al", 0.0036, 0.2537, 0.3157], ["In", 0.2536, 0.0011, 0.3171], ["Al", 0.9951, 0.7429, 0.3153], ["In", 0.2535, 0.5006, 0.3176], ["Al", 0.5004, 0.2485, 0.3177], ["In", 0.7597, 0.0096, 0.3165], ["Al", 0.4991, 0.7516, 0.3171], ["In", 0.7459, 0.4978, 0.317], ["As", 0.1142, 0.125, 0.277], ["As", 0.3858, 0.375, 0.277], ["As", 0.1142, 0.625, 0.277], ["As", 0.3858, 0.875, 0.277], ["As", 0.6142, 0.125, 0.277], ["As", 0.8858, 0.375, 0.277], ["As", 0.6142, 0.625, 0.277], ["As", 0.8858, 0.875, 0.277], ["Al", 0.0, 0.0, 0.2374], ["In", 0.25, 0.25, 0.2374], ["Al", 0.0, 0.5, 0.2374], ["In", 0.25, 0.75, 0.2374], ["Al", 0.5, 0.0, 0.2374], ["In", 0.75, 0.25, 0.2374], ["Al", 0.5, 0.5, 0.2374], ["In", 0.75, 0.75, 0.2374], ["As", 0.1142, 0.375, 0.1979], ["As", 0.3858, 0.125, 0.1979], ["As", 0.1142, 0.875, 0.1979], ["As", 0.3858, 0.625, 0.1979], ["As", 0.6142, 0.375, 0.1979], ["As", 0.8858, 0.125, 0.1979], ["As", 0.6142, 0.875, 0.1979], ["As", 0.8858, 0.625, 0.1979], ["Al", 0.0, 0.25, 0.1583], ["In", 0.25, 0.0, 0.1583], ["Al", 0.0, 0.75, 0.1583], ["In", 0.25, 0.5, 0.1583], ["Al", 0.5, 0.25, 0.1583], ["In", 0.75, 0.0, 0.1583], ["Al", 0.5, 0.75, 0.1583], ["In", 0.75, 0.5, 0.1583], ["As", 0.1142, 0.125, 0.1187], ["As", 0.3858, 0.375, 0.1187], ["As", 0.1142, 0.625, 0.1187], ["As", 0.3858, 0.875, 0.1187], ["As", 0.6142, 0.125, 0.1187], ["As", 0.8858, 0.375, 0.1187], ["As", 0.6142, 0.625, 0.1187], ["As", 0.8858, 0.875, 0.1187], ["Al", 0.9994, 0.9988, 0.0785], ["In", 0.2527, 0.2464, 0.0802], ["Al", 0.008, 0.4962, 0.0796], ["In", 0.2541, 0.745, 0.079], ["Al", 0.5024, 0.9981, 0.0799], ["In", 0.7594, 0.2418, 0.0792], ["Al", 0.507, 0.4965, 0.0801], ["In", 0.756, 0.7465, 0.0771], ["As", 0.1226, 0.3717, 0.0399], ["As", 0.3928, 0.1261, 0.0408], ["As", 0.1159, 0.8708, 0.04], ["As", 0.3955, 0.6214, 0.041], ["As", 0.6274, 0.3739, 0.0425], ["As", 0.8923, 0.1226, 0.0361], ["As", 0.622, 0.8852, 0.0399], ["As", 0.9009, 0.619, 0.0395], ["Al", 0.0048, 0.2573, 0.9978], ["In", 0.2439, 0.0106, 0.0056], ["Al", 0.9932, 0.7563, 0.9988], ["In", 0.2808, 0.4764, 0.0034], ["Al", 0.5191, 0.2488, 0.0025], ["In", 0.7233, 0.0362, 0.9971], ["Al", 0.5305, 0.7361, 0.005], ["In", 0.7727, 0.481, 0.0023], ["B", 0.3982, 0.9679, 0.7172], ["B", 0.9837, 0.5371, 0.5585], ["B", 0.8228, 0.3131, 0.8967], ["B", 0.4723, 0.0854, 0.5609], ["O", 0.8338, 0.8065, 0.5484], ["B", 0.2704, 0.8006, 0.5289], ["O", 0.791, 0.1235, 0.5046], ["B", 0.0448, 0.7615, 0.9269], ["B", 0.0102, 0.3257, 0.7931], ["B", 0.675, 0.6287, 0.9585], ["O", 0.4687, 0.4654, 0.6776], ["O", 0.6415, 0.907, 0.6697], ["B", 0.4821, 0.1948, 0.5026], ["O", 0.4351, 0.6769, 0.9115], ["B", 0.8549, 0.4182, 0.516], ["O", 0.1762, 0.1796, 0.9095], ["B", 0.4459, 0.5727, 0.4693], ["O", 0.0123, 0.2724, 0.4499], ["O", 0.8707, 0.3846, 0.4192], ["B", 0.3485, 0.4324, 0.5936], ["B", 0.3336, 0.2943, 0.7443], ["O", 0.2613, 0.2047, 0.7399], ["B", 0.1414, 0.5604, 0.4495], ["O", 0.5421, 0.4574, 0.7368], ["B", 0.2225, 0.9323, 0.4759], ["O", 0.7356, 0.485, 0.7184], ["O", 0.905, 0.2921, 0.8037], ["O", 0.331, 0.8136, 0.5597], ["O", 0.1547, 0.1742, 0.6248], ["B", 0.549, 0.9248, 0.7653], ["O", 0.4786, 0.3043, 0.5131], ["O", 0.4669, 0.4979, 0.9385], ["B", 0.4226, 0.8872, 0.5575], ["O", 0.2195, 0.7013, 0.5179], ["O", 0.638, 0.2471, 0.6275], ["B", 0.6019, 0.8613, 0.4549], ["O", 0.7555, 0.2405, 0.9154], ["B", 0.1163, 0.7632, 0.4541], ["O", 0.2398, 0.441, 0.6049], ["O", 0.8896, 0.8526, 0.9839], ["O", 0.2588, 0.8976, 0.5084], ["O", 0.6682, 0.0617, 0.9057], ["O", 0.4312, 0.3563, 0.9824], ["O", 0.599, 0.3257, 0.4391], ["O", 0.8797, 0.8961, 0.4088], ["O", 0.2347, 0.6272, 0.8606], ["B", 0.1181, 0.2006, 0.659], ["B", 0.5613, 0.1079, 0.7963], ["O", 0.4716, 0.1732, 0.7824], ["O", 0.237, 0.5074, 0.9521], ["O", 0.638, 0.8764, 0.4888], ["O", 0.3694, 0.3869, 0.5598], ["B", 0.4277, 0.5617, 0.9092], ["O", 0.1145, 0.5334, 0.9024], ["B", 0.0823, 0.1936, 0.5306], ["O", 0.0629, 0.7142, 0.9598], ["B", 0.4723, 0.3693, 0.5437], ["O", 0.6814, 0.0963, 0.6856], ["O", 0.6115, 0.0488, 0.6266], ["O", 0.2995, 0.0248, 0.713], ["B", 0.3683, 0.3977, 0.8056], ["O", 0.3737, 0.5894, 0.498], ["O", 0.2381, 0.0435, 0.4673], ["O", 0.9052, 0.3765, 0.9132], ["O", 0.1677, 0.6736, 0.4355], ["B", 0.5674, 0.2159, 0.4405], ["O", 0.0849, 0.1049, 0.8303], ["O", 0.1619, 0.0708, 0.4064], ["O", 0.6588, 0.7665, 0.4372], ["O", 0.6348, 0.6336, 0.7458], ["O", 0.6035, 0.1445, 0.4127], ["O", 0.4346, 0.4945, 0.4432], ["O", 0.0805, 0.5247, 0.5782], ["B", 0.2455, 0.1272, 0.7129], ["B", 0.2003, 0.1057, 0.4393], ["O", 0.8897, 0.6335, 0.4395], ["B", 0.1667, 0.137, 0.9441], ["B", 0.7736, 0.3855, 0.7041], ["O", 0.173, 0.4667, 0.722], ["O", 0.6053, 0.8246, 0.7611], ["O", 0.1028, 0.7332, 0.8964], ["B", 0.8889, 0.885, 0.9492], ["O", 0.7761, 0.0216, 0.4497], ["B", 0.1527, 0.6312, 0.8861], ["O", 0.6094, 0.1565, 0.9819], ["B", 0.5054, 0.457, 0.6435], ["O", 0.3245, 0.358, 0.7748], ["O", 0.8039, 0.9669, 0.9413], ["O", 0.5336, 0.6517, 0.4692], ["O", 0.1374, 0.2452, 0.5025], ["O", 0.2314, 0.0467, 0.9534], ["O", 0.1739, 0.8629, 0.4505], ["O", 0.1065, 0.3004, 0.8119], ["O", 0.3895, 0.3162, 0.9221], ["B", 0.9467, 0.3885, 0.9466], ["O", 0.8824, 0.999, 0.5459], ["O", 0.6229, 0.6933, 0.9323], ["B", 0.4315, 0.3909, 0.9464], ["B", 0.1252, 0.2212, 0.5928], ["B", 0.593, 0.1527, 0.6118], ["O", 0.5552, 0.7586, 0.7025], ["O", 0.9397, 0.6452, 0.559], ["B", 0.1353, 0.4937, 0.936], ["B", 0.2611, 0.6082, 0.5002], ["O", 0.0335, 0.2788, 0.6644], ["B", 0.7468, 0.192, 0.6866], ["B", 0.1089, 0.2551, 0.467], ["O", 0.4345, 0.4667, 0.6151], ["B", 0.508, 0.2478, 0.8098], ["O", 0.9368, 0.4499, 0.5402], ["O", 0.446, 0.9506, 0.7504], ["B", 0.8806, 0.8906, 0.858], ["B", 0.6137, 0.6575, 0.4428], ["O", 0.815, 0.2201, 0.4486], ["B", 0.7577, 0.9897, 0.9068], ["O", 0.5586, 0.2301, 0.9051], ["B", 0.8734, 0.9764, 0.4356], ["O", 0.5069, 0.1656, 0.4675], ["B", 0.6594, 0.177, 0.9081], ["O", 0.6452, 0.5724, 0.421], ["B", 0.9797, 0.0692, 0.8398], ["O", 0.8933, 0.143, 0.8478], ["B", 0.8798, 0.7092, 0.5358], ["B", 0.597, 0.7378, 0.7361], ["O", 0.0759, 0.4946, 0.4302], ["B", 0.312, 0.5418, 0.8536], ["O", 0.4635, 0.3461, 0.8213], ["B", 0.1002, 0.4287, 0.7419], ["B", 0.872, 0.2531, 0.8368], ["O", 0.7085, 0.2873, 0.7043], ["O", 0.7327, 0.3719, 0.5873], ["O", 0.0177, 0.3867, 0.7618], ["B", 0.9448, 0.6987, 0.8376], ["B", 0.14, 0.208, 0.8309], ["O", 0.4618, 0.1038, 0.5248], ["O", 0.6012, 0.1839, 0.8227], ["B", 0.2613, 0.1783, 0.8842], ["B", 0.8817, 0.0972, 0.5266], ["B", 0.4729, 0.4144, 0.7106], ["O", 0.471, 0.7824, 0.9651], ["B", 0.6467, 0.02, 0.6604], ["O", 0.3743, 0.1492, 0.89], ["B", 0.8004, 0.9159, 0.546], ["B", 0.1335, 0.4297, 0.5904], ["O", 0.7934, 0.9341, 0.8777], ["O", 0.8765, 0.7758, 0.851], ["O", 0.8553, 0.1886, 0.6729], ["O", 0.7413, 0.4164, 0.5248], ["B", 0.6089, 0.8915, 0.5237], ["O", 0.9695, 0.1709, 0.5265], ["O", 0.5275, 0.165, 0.5815], ["O", 0.1848, 0.5378, 0.4824], ["O", 0.1399, 0.1631, 0.5612], ["O", 0.0791, 0.3281, 0.5898], ["O", 0.3158, 0.489, 0.8212], ["O", 0.507, 0.8518, 0.5351], ["O", 0.2375, 0.2162, 0.8504], ["O", 0.0019, 0.621, 0.8258], ["O", 0.8181, 0.3237, 0.8599], ["B", 0.7964, 0.1237, 0.4681], ["O", 0.0496, 0.436, 0.9542], ["B", 0.9215, 0.6836, 0.4704], ["O", 0.8957, 0.3425, 0.9776], ["O", 0.0184, 0.7536, 0.4723], ["O", 0.8588, 0.674, 0.5009], ["B", 0.8984, 0.3197, 0.4527], ["B", 0.5088, 0.7222, 0.9364], ["O", 0.3868, 0.5083, 0.8799], ["O", 0.166, 0.1456, 0.687], ["B", 0.5488, 0.8629, 0.6862], ["O", 0.5672, 0.4211, 0.5563], ["O", 0.9639, 0.9543, 0.8429], ["O", 0.4041, 0.3233, 0.7165], ["O", 0.6865, 0.9407, 0.5464], ["O", 0.9622, 0.8486, 0.9231], ["B", 0.6824, 0.4035, 0.5556], ["B", 0.9246, 0.2832, 0.6755], ["O", 0.2042, 0.2243, 0.4436], ["O", 0.9766, 0.0228, 0.4431], ["O", 0.6391, 0.641, 0.9943], ["B", 0.4432, 0.2278, 0.9053], ["B", 0.6619, 0.3562, 0.6164], ["O", 0.428, 0.988, 0.5753], ["O", 0.757, 0.5516, 0.9522], ["O", 0.5983, 0.003, 0.7884], ["O", 0.8864, 0.3901, 0.4827], ["O", 0.8809, 0.3824, 0.6894], ["O", 0.6205, 0.443, 0.6363], ["O", 0.527, 0.9238, 0.4364], ["B", 0.6363, 0.5251, 0.7324], ["O", 0.0907, 0.1848, 0.9681], ["O", 0.4508, 0.9267, 0.687]]}, "structure_after_r2scan": {"lattice_angstrom": [[11.771, 0.0, 0.0], [0.0, 11.771, 0.0], [0.0, 0.0, 37.181]], "sites_fractional": [["Al", 0.0219, 0.0011, 0.3993], ["In", 0.2199, 0.2416, 0.3851], ["Al", 0.9227, 0.5232, 0.4155], ["In", 0.2454, 0.7334, 0.3819], ["Al", 0.5345, 0.016, 0.3996], ["In", 0.7561, 0.2576, 0.3918], ["Al", 0.5528, 0.4538, 0.4187], ["In", 0.7681, 0.7741, 0.3888], ["As", 0.0985, 0.3894, 0.3553], ["As", 0.3896, 0.1229, 0.3598], ["As", 0.1077, 0.8726, 0.354], ["As", 0.4067, 0.6152, 0.359], ["As", 0.6076, 0.3768, 0.3566], ["As", 0.9013, 0.1281, 0.3574], ["As", 0.6157, 0.8871, 0.3532], ["As", 0.8861, 0.6214, 0.3565], ["Al", 0.005, 0.2542, 0.3157], ["In", 0.2536, 0.0019, 0.3171], ["Al", 0.996, 0.7444, 0.3153], ["In", 0.2531, 0.5002, 0.318], ["Al", 0.4993, 0.2485, 0.3174], ["In", 0.76, 0.01, 0.3166], ["Al", 0.4985, 0.7516, 0.3168], ["In", 0.7463, 0.4988, 0.3172], ["As", 0.1142, 0.125, 0.277], ["As", 0.3858, 0.375, 0.277], ["As", 0.1142, 0.625, 0.277], ["As", 0.3858, 0.875, 0.277], ["As", 0.6142, 0.125, 0.277], ["As", 0.8858, 0.375, 0.277], ["As", 0.6142, 0.625, 0.277], ["As", 0.8858, 0.875, 0.277], ["Al", 0.0, 0.0, 0.2374], ["In", 0.25, 0.25, 0.2374], ["Al", 0.0, 0.5, 0.2374], ["In", 0.25, 0.75, 0.2374], ["Al", 0.5, 0.0, 0.2374], ["In", 0.75, 0.25, 0.2374], ["Al", 0.5, 0.5, 0.2374], ["In", 0.75, 0.75, 0.2374], ["As", 0.1142, 0.375, 0.1979], ["As", 0.3858, 0.125, 0.1979], ["As", 0.1142, 0.875, 0.1979], ["As", 0.3858, 0.625, 0.1979], ["As", 0.6142, 0.375, 0.1979], ["As", 0.8858, 0.125, 0.1979], ["As", 0.6142, 0.875, 0.1979], ["As", 0.8858, 0.625, 0.1979], ["Al", 0.0, 0.25, 0.1583], ["In", 0.25, 0.0, 0.1583], ["Al", 0.0, 0.75, 0.1583], ["In", 0.25, 0.5, 0.1583], ["Al", 0.5, 0.25, 0.1583], ["In", 0.75, 0.0, 0.1583], ["Al", 0.5, 0.75, 0.1583], ["In", 0.75, 0.5, 0.1583], ["As", 0.1142, 0.125, 0.1187], ["As", 0.3858, 0.375, 0.1187], ["As", 0.1142, 0.625, 0.1187], ["As", 0.3858, 0.875, 0.1187], ["As", 0.6142, 0.125, 0.1187], ["As", 0.8858, 0.375, 0.1187], ["As", 0.6142, 0.625, 0.1187], ["As", 0.8858, 0.875, 0.1187], ["Al", 0.9973, 0.0001, 0.0786], ["In", 0.2497, 0.2491, 0.0802], ["Al", 0.004, 0.4991, 0.0793], ["In", 0.2511, 0.7483, 0.0787], ["Al", 0.499, 0.9991, 0.0795], ["In", 0.7551, 0.2458, 0.0793], ["Al", 0.503, 0.4992, 0.0796], ["In", 0.7515, 0.7495, 0.0773], ["As", 0.1141, 0.3701, 0.0398], ["As", 0.387, 0.1269, 0.0406], ["As", 0.1104, 0.8726, 0.0387], ["As", 0.3898, 0.6225, 0.0396], ["As", 0.6198, 0.3738, 0.0418], ["As", 0.8853, 0.122, 0.037], ["As", 0.6127, 0.8807, 0.0385], ["As", 0.8938, 0.6213, 0.0388], ["Al", 0.9973, 0.2532, 0.9981], ["In", 0.237, 0.0152, 0.0045], ["Al", 0.9777, 0.7661, 0.9988], ["In", 0.2679, 0.4793, 0.0034], ["Al", 0.5095, 0.2494, 0.0019], ["In", 0.7137, 0.0381, 0.9993], ["Al", 0.5247, 0.7313, 0.0016], ["In", 0.7653, 0.4812, 0.0021], ["B", 0.3637, 0.9712, 0.7288], ["B", 0.9535, 0.5625, 0.5605], ["B", 0.7933, 0.3078, 0.8982], ["B", 0.4584, 0.0821, 0.5595], ["O", 0.8297, 0.8417, 0.5449], ["B", 0.2499, 0.7958, 0.5296], ["O", 0.7625, 0.1266, 0.5038], ["B", 0.0121, 0.7653, 0.9257], ["B", 0.9616, 0.3024, 0.7915], ["B", 0.6656, 0.6145, 0.9548], ["O", 0.4906, 0.4595, 0.6764], ["O", 0.6065, 0.9127, 0.6741], ["B", 0.4699, 0.1935, 0.5016], ["O", 0.4192, 0.6655, 0.9075], ["B", 0.8432, 0.4428, 0.5142], ["O", 0.147, 0.1695, 0.9086], ["B", 0.4424, 0.5765, 0.4684], ["O", 0.9976, 0.2797, 0.4491], ["O", 0.8546, 0.3913, 0.4195], ["B", 0.3293, 0.4321, 0.5909], ["B", 0.2987, 0.3128, 0.7395], ["O", 0.2286, 0.2222, 0.7349], ["B", 0.1316, 0.561, 0.4487], ["O", 0.5008, 0.4726, 0.7385], ["B", 0.1991, 0.9336, 0.4788], ["O", 0.7, 0.4898, 0.7241], ["O", 0.8578, 0.2722, 0.8039], ["O", 0.3171, 0.8075, 0.559], ["O", 0.0974, 0.1834, 0.6283], ["B", 0.5039, 0.9208, 0.7776], ["O", 0.4737, 0.3027, 0.5124], ["O", 0.4401, 0.4865, 0.9346], ["B", 0.4044, 0.8853, 0.555], ["O", 0.2069, 0.695, 0.5168], ["O", 0.6376, 0.2397, 0.6232], ["B", 0.5998, 0.8606, 0.4545], ["O", 0.7173, 0.2481, 0.9179], ["B", 0.1089, 0.7641, 0.4543], ["O", 0.223, 0.4753, 0.5929], ["O", 0.8721, 0.863, 0.9846], ["O", 0.2241, 0.8962, 0.5121], ["O", 0.6363, 0.0661, 0.907], ["O", 0.417, 0.3535, 0.9817], ["O", 0.5871, 0.3264, 0.4393], ["O", 0.8808, 0.9003, 0.4092], ["O", 0.1967, 0.6298, 0.8595], ["B", 0.0764, 0.193, 0.6644], ["B", 0.5148, 0.11, 0.8039], ["O", 0.431, 0.1725, 0.7856], ["O", 0.2152, 0.5135, 0.9527], ["O", 0.6326, 0.8768, 0.4888], ["O", 0.3608, 0.3806, 0.5592], ["B", 0.3982, 0.5522, 0.9062], ["O", 0.0867, 0.5372, 0.9041], ["B", 0.0432, 0.2216, 0.5332], ["O", 0.0377, 0.7224, 0.9585], ["B", 0.4612, 0.3742, 0.5412], ["O", 0.6262, 0.1082, 0.6875], ["O", 0.5936, 0.0441, 0.6271], ["O", 0.2651, 0.0275, 0.7238], ["B", 0.328, 0.4076, 0.8029], ["O", 0.3687, 0.5959, 0.4967], ["O", 0.2103, 0.0464, 0.4722], ["O", 0.8864, 0.3604, 0.9129], ["O", 0.1567, 0.6745, 0.4353], ["B", 0.5579, 0.2163, 0.4401], ["O", 0.0352, 0.0855, 0.8313], ["O", 0.1581, 0.0728, 0.4087], ["O", 0.6585, 0.7671, 0.4372], ["O", 0.6031, 0.6376, 0.7536], ["O", 0.5993, 0.1449, 0.413], ["O", 0.4306, 0.4984, 0.4424], ["O", 0.0443, 0.5541, 0.5828], ["B", 0.2135, 0.127, 0.7147], ["B", 0.1836, 0.1088, 0.443], ["O", 0.8793, 0.6415, 0.4408], ["B", 0.1557, 0.1311, 0.9438], ["B", 0.7324, 0.3899, 0.7087], ["O", 0.1147, 0.4592, 0.7217], ["O", 0.5641, 0.8231, 0.7735], ["O", 0.0645, 0.735, 0.8945], ["B", 0.8615, 0.8901, 0.9496], ["O", 0.772, 0.024, 0.4494], ["B", 0.1181, 0.6338, 0.886], ["O", 0.6008, 0.1562, 0.9818], ["B", 0.4925, 0.4428, 0.6405], ["O", 0.2921, 0.3734, 0.7704], ["O", 0.7748, 0.9708, 0.9422], ["O", 0.532, 0.6534, 0.4687], ["O", 0.1074, 0.2574, 0.5047], ["O", 0.2324, 0.0495, 0.9517], ["O", 0.1685, 0.8629, 0.451], ["O", 0.0609, 0.2748, 0.8081], ["O", 0.3462, 0.3079, 0.9242], ["B", 0.9315, 0.3744, 0.9459], ["O", 0.837, 0.037, 0.5551], ["O", 0.609, 0.6683, 0.9273], ["B", 0.4032, 0.383, 0.9457], ["B", 0.0817, 0.2517, 0.5993], ["B", 0.5836, 0.1459, 0.6102], ["O", 0.532, 0.7718, 0.7122], ["O", 0.8971, 0.6645, 0.5614], ["B", 0.1153, 0.4915, 0.9362], ["B", 0.2549, 0.6059, 0.4986], ["O", 0.9945, 0.2643, 0.6774], ["B", 0.6978, 0.1981, 0.6905], ["B", 0.0898, 0.2614, 0.4685], ["O", 0.3964, 0.4403, 0.6206], ["B", 0.4623, 0.2527, 0.8121], ["O", 0.9272, 0.4756, 0.5377], ["O", 0.4002, 0.941, 0.7624], ["B", 0.827, 0.876, 0.86], ["B", 0.6134, 0.658, 0.4427], ["O", 0.8037, 0.224, 0.4489], ["B", 0.7199, 0.9886, 0.9086], ["O", 0.5196, 0.2291, 0.9099], ["B", 0.8712, 0.9814, 0.4361], ["O", 0.4939, 0.1649, 0.4664], ["B", 0.6234, 0.1803, 0.9117], ["O", 0.6443, 0.5724, 0.421], ["B", 0.9294, 0.0521, 0.8412], ["O", 0.8457, 0.1286, 0.8497], ["B", 0.8566, 0.7342, 0.5355], ["B", 0.5641, 0.7432, 0.7463], ["O", 0.0613, 0.4983, 0.43], ["B", 0.2717, 0.5433, 0.8522], ["O", 0.4184, 0.354, 0.8203], ["B", 0.0443, 0.4132, 0.7406], ["B", 0.8293, 0.2389, 0.8383], ["O", 0.6606, 0.2969, 0.7065], ["O", 0.7089, 0.3602, 0.5771], ["O", 0.965, 0.363, 0.7598], ["B", 0.8874, 0.6817, 0.8407], ["B", 0.0934, 0.1862, 0.8294], ["O", 0.4448, 0.1036, 0.5237], ["O", 0.5508, 0.1918, 0.8289], ["B", 0.2263, 0.1703, 0.8816], ["B", 0.8447, 0.1211, 0.5301], ["B", 0.4518, 0.4231, 0.709], ["O", 0.4662, 0.7694, 0.9607], ["B", 0.6109, 0.0235, 0.6629], ["O", 0.3422, 0.153, 0.8857], ["B", 0.7732, 0.9401, 0.5489], ["B", 0.1086, 0.4625, 0.5923], ["O", 0.7433, 0.9208, 0.8807], ["O", 0.8197, 0.7612, 0.8529], ["O", 0.8096, 0.1867, 0.6802], ["O", 0.7295, 0.4589, 0.5219], ["B", 0.5896, 0.8932, 0.5221], ["O", 0.931, 0.1967, 0.528], ["O", 0.5181, 0.1588, 0.5799], ["O", 0.1835, 0.5333, 0.4799], ["O", 0.0938, 0.2067, 0.5657], ["O", 0.0567, 0.3645, 0.6028], ["O", 0.2732, 0.4967, 0.8187], ["O", 0.4832, 0.8559, 0.5297], ["O", 0.1928, 0.1972, 0.8475], ["O", 0.9455, 0.6027, 0.8304], ["O", 0.7856, 0.3153, 0.8613], ["B", 0.782, 0.1273, 0.4677], ["O", 0.0372, 0.4187, 0.9524], ["B", 0.9105, 0.6958, 0.471], ["O", 0.8835, 0.3322, 0.9777], ["O", 0.0116, 0.758, 0.4731], ["O", 0.8434, 0.6972, 0.5006], ["B", 0.8847, 0.3266, 0.4526], ["B", 0.4978, 0.705, 0.9321], ["O", 0.3432, 0.5027, 0.8783], ["O", 0.1403, 0.1261, 0.6863], ["B", 0.5218, 0.8754, 0.6959], ["O", 0.5493, 0.4447, 0.5495], ["O", 0.9098, 0.9379, 0.8438], ["O", 0.3697, 0.3424, 0.7116], ["O", 0.6567, 0.9431, 0.5478], ["O", 0.927, 0.8498, 0.9221], ["B", 0.664, 0.4227, 0.5492], ["B", 0.8828, 0.2774, 0.6839], ["O", 0.188, 0.2269, 0.4471], ["O", 0.9729, 0.0296, 0.4437], ["O", 0.6336, 0.6364, 0.9906], ["B", 0.4045, 0.2253, 0.906], ["B", 0.6469, 0.346, 0.608], ["O", 0.4115, 0.985, 0.5734], ["O", 0.7491, 0.5377, 0.95], ["O", 0.5517, 0.0029, 0.7995], ["O", 0.8735, 0.3965, 0.483], ["O", 0.841, 0.3807, 0.6953], ["O", 0.598, 0.4353, 0.6246], ["O", 0.5256, 0.9229, 0.4356], ["B", 0.6008, 0.5329, 0.7377], ["O", 0.0841, 0.1724, 0.9705], ["O", 0.4284, 0.9443, 0.6993]]}, "definitions": "The barrier for holes is the channel's valence edge less the insulator's, and that for electrons is the insulator's conduction edge less the channel's. By our own rule, the glass's valence edge passes over one filled level for every 20 anions, which in oxides usually puts it 0.2 to 0.7 eV under the highest, and with nitrogen can put it further. Its conduction edge passes over up to as many empty levels that are spread over fewer than ten atoms.", "run_times": ["r²SCAN and HSE06 on the channel's crystal in our DFT code (8 atoms): 322 s on 16 vCPUs (Intel Xeon).", "melt, quench and vibrations of the glass with PET-MAD, 6 runs (130 atoms): 1,594 to 1,760 s each on 4 vCPUs (Intel Xeon).", "r²SCAN relaxation of the glass in our DFT code, 6 runs (130 atoms): 505 to 1,236 s each on 16 vCPUs (AMD EPYC, Intel Xeon).", "levels of the glass in our DFT code, once with HSE06 and twice with dielectric-dependent PBE0, 6 runs (130 atoms): 222 to 370 s each on 16 vCPUs (AMD EPYC, Intel Xeon).", "melt and quench of the insulator on the channel with PET-MAD, 10 runs (280 atoms): 725 to 1,945 s each on 16 vCPUs (AMD EPYC, Intel Xeon).", "r²SCAN relaxation of the stack in our DFT code, 10 runs (280 atoms): 270 to 1,037 s each on 16 vCPUs (AMD EPYC, Intel Xeon)."]}